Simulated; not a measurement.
{"formula": "Cd4ZnS5", "space_group": "R3m", "property": "Raman spectrum", "method": {"name": "harmonic modes at Γ, from force constants, Born charges and Raman tensors by perturbation theory in r²SCAN, with Placzek's formula for a powder's areas at 532 nm and 300 K, off resonance", "program": "The DFT code, with our own scripts for the modes, their symmetries and their areas", "known_error": "In our tests on 40 insulators, half of 110 measured Raman lines were met within 1.4%, and nine in ten within 7%; the line of largest area was the one that is measured strongest in 8 of 10 crystals (whose spectra we took from memory), and no efficiency was set against a measured one."}, "notes": ["Strongest means of largest area. Widths aren't calculated, and a narrow line may stand taller.", "Only a few kinds of bond are examined in naming a mode's motion, so it may also stretch others.", "Polar modes are given at their transverse frequencies, with only the Raman area that is scattered within about 15 cm⁻¹ of those. Their longitudinal and oblique waves scatter at other frequencies, and are left out of the lines, the total and the shares.", "The remaining notes are on the crystal's structure and ground state.", "The gap in r²SCAN is typically 20 to 30% too narrow, by our tests."], "caution": "Some of these results are doubtful; see the notes after them.", "structure": {"cell": {"a": 4.078, "c": 50.371}, "sites": [["Cd", "3a", 0, 0, 0], ["Cd", "3a", 0, 0, 0.1963], ["Cd", "3a", 0, 0, 0.4019], ["Cd", "3a", 0, 0, 0.5981], ["Zn", "3a", 0, 0, 0.7988], ["S", "3a", 0, 0, 0.0503], ["S", "3a", 0, 0, 0.2465], ["S", "3a", 0, 0, 0.4524], ["S", "3a", 0, 0, 0.6484], ["S", "3a", 0, 0, 0.8449]], "relaxed_in": "r²SCAN", "starting_structure": "a calculated one from the Alexandria database"}, "values": {"lines_allowed_by_symmetry": 18, "strongest_line_cm-1": 238, "strongest_line_percent_of_area": 25, "strongest_line_efficiency_1e-9_per_cm_per_sr": 63, "total_efficiency_1e-9_per_cm_per_sr": 250, "lines": [{"frequency_cm-1": 30, "symmetry": "E", "area_percent_of_strongest": null, "kinetic_energy_and_motion": "Cd 68%, S 21%"}, {"frequency_cm-1": 31, "symmetry": "E", "area_percent_of_strongest": null, "kinetic_energy_and_motion": "Cd 80%, S 19%"}, {"frequency_cm-1": 39, "symmetry": "E", "area_percent_of_strongest": null, "kinetic_energy_and_motion": "Cd 81%, S 17%"}, {"frequency_cm-1": 54, "symmetry": "E", "area_percent_of_strongest": 55, "kinetic_energy_and_motion": "Zn 51%, Cd 28%, S 21%"}, {"frequency_cm-1": 86, "symmetry": "A1", "area_percent_of_strongest": 9, "kinetic_energy_and_motion": "Cd 84%, S 16%"}, {"frequency_cm-1": 92, "symmetry": "A1", "area_percent_of_strongest": 5, "kinetic_energy_and_motion": "Cd 62%, Zn 19%, S 19%"}, {"frequency_cm-1": 136, "symmetry": "A1", "area_percent_of_strongest": 1, "kinetic_energy_and_motion": "Cd 96%"}, {"frequency_cm-1": 151, "symmetry": "A1", "area_percent_of_strongest": 31, "kinetic_energy_and_motion": "Zn 47%, Cd 43%"}, {"frequency_cm-1": 207, "symmetry": "E", "area_percent_of_strongest": 62, "kinetic_energy_and_motion": "S 72%, Zn 26%; stretches Zn–S"}, {"frequency_cm-1": 238, "symmetry": "E", "area_percent_of_strongest": 100, "kinetic_energy_and_motion": "S 79%, Cd 21%"}, {"frequency_cm-1": 243, "symmetry": "A1", "area_percent_of_strongest": 41, "kinetic_energy_and_motion": "S 76%, Cd 17%"}, {"frequency_cm-1": 244, "symmetry": "E", "area_percent_of_strongest": 3, "kinetic_energy_and_motion": "S 81%, Cd 19%"}, {"frequency_cm-1": 250, "symmetry": "E", "area_percent_of_strongest": 3, "kinetic_energy_and_motion": "S 83%, Cd 17%"}, {"frequency_cm-1": 257, "symmetry": "E", "area_percent_of_strongest": 5, "kinetic_energy_and_motion": "S 83%, Cd 17%"}, {"frequency_cm-1": 301, "symmetry": "A1", "area_percent_of_strongest": 68, "kinetic_energy_and_motion": "S 88%"}, {"frequency_cm-1": 304, "symmetry": "A1", "area_percent_of_strongest": "<1", "kinetic_energy_and_motion": "S 93%"}, {"frequency_cm-1": 304, "symmetry": "A1", "area_percent_of_strongest": 3, "kinetic_energy_and_motion": "S 88%"}, {"frequency_cm-1": 326, "symmetry": "A1", "area_percent_of_strongest": 14, "kinetic_energy_and_motion": "S 83%; stretches Zn–S"}], "optical_modes_by_where_symmetry_allows_them": {"Raman and infrared": "9A1 + 9E"}, "mean_electronic_permittivity": 5.51}, "ground_state": {"method": "r²SCAN", "program": "dft", "energy_above_hull_meV_per_atom": 24, "magnetic_order": "none"}, "notes_on_the_results": {"notes": ["Its lines under 50 cm⁻¹ aren't counted among the strongest, in the shares or in the efficiencies. They lie close to the laser's own line, and their areas go nearly as the inverse square of an unsure frequency. As calculated, and in percent of the strongest line above 50 cm⁻¹, those areas are under 1 at 30, 3 at 31 and 1 at 39 cm⁻¹.", "The line at 301 cm⁻¹ is 68% as strong as the strongest, so the calculation's error could make them change places.", "For the three strongest lines above 50 cm⁻¹, the sites with at least 15% of the kinetic energy are: S4 (37%), S2 (24%) and S1 (16%) in the E line at 238 cm⁻¹; S3 (68%) in the A1 line at 301 cm⁻¹; S3 (70%) and Zn (26%) in the E line at 207 cm⁻¹. An element's sites are numbered in the structure's order.", "With a least direct gap of only 1.62 eV in r²SCAN, the Raman strengths are rough, and in our test a gap of 1.2 eV gave ZnO the wrong strongest line. They grow fast as a gap narrows, so any error in the gap shows in them, and a laser of 2.33 eV that is near the real gap, or above it, gives other strengths, by resonance.", "A separate calculation of its harmonic spectrum, by frozen waves, found no imaginary mode at its own wavevectors."]}, "run_times": {"this_property": ["r²SCAN DFPT Γ-point phonons, permittivity and Born charges with their ground state (10 atoms, 100 k-points, further k-points of its own for the field's response): 55 s on 16 vCPUs (AMD EPYC).", "r²SCAN DFPT Raman tensors and χ⁽²⁾ with their ground state (10 atoms, 49 k-points, 392-point k-mesh for the density and further k-points of its own for the field's response): 6.7 min on 16 vCPUs (AMD EPYC).", "Together these used 2.0 vCPU-hours."]}}